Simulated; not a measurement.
{"formula": "Zr5Ga4", "space_group": "P6_3/mcm", "property": "vacancy", "of": {"defect": "Ga vacancy", "site": ["Ga", "2b", 0, 0, 0], "charge": 0}, "method": {"name": "r²SCAN supercell, relaxed in a fixed cell", "program": "dft", "known_error": "In 25 pure metals the vacancy's energy was 0.3 eV from the measured one on average and up to 1.1 eV off; no alloy or metallic compound was checked, and of magnetic compounds only two oxides, whose O vacancies were 0.3 and 0.9 eV too high."}, "notes": ["It is in an antiferromagnetic supercell of 108 atoms that repeats every 11.5 Å.", "In the compound the chemical potential of Ga is at most its element's, and wherever it is lower, the vacancy costs less by as much.", "An element's sites are numbered in the order in which the structure lists them."], "caution": "The crystal's structure or ground state is in some doubt; see the notes after the results.", "values": {"formation_energy_with_its_atom_put_in_its_element_eV": 1.24, "the_same_with_no_atom_moved_eV": 1.45, "element_as": "α-Ga (space group Cmce)", "change_of_net_moment_muB": 0.0}, "structure": {"cell": {"a": 8.378, "c": 5.759}, "sites": [["Zr", "4d", "1/3", "2/3", 0], ["Zr", "6g", 0.2746, 0, 0.25], ["Ga", "2b", 0, 0, 0], ["Ga", "6g", 0.6206, 0, 0.25]], "relaxed_in": "r²SCAN", "starting_structure": "a calculated one from the Materials Project"}, "ground_state": {"method": "r²SCAN", "program": "dft", "energy_above_hull_meV_per_atom": 49, "magnetic_order": "antiferromagnetic"}, "notes_on_the_results": {"notes": ["Of the sites that DFT relaxed, the cheapest is Ga1.", "Relaxing moves the nearest atoms: 6 Zr by 0.13 Å inwards; 2 Ga by 0.06 Å outwards.", "The vacancy is set against the supercell relaxed without it, which lies 0.06 eV under the undistorted crystal. A learned potential (PET-OMat) gave DFT its first guess, and found no other low minimum by pushing the atoms around this vacancy. Further sites were relaxed only with that potential, which puts Ga2 and another Ga2 higher, though it can misrank them.", "The remaining notes are on the crystal's structure and ground state.", "Only some starts reach its moments, and DFT often gives such a metal moments that the real one lacks, so this one's may not be real."]}, "run_times": {"this_property": ["The learned potential PET-OMat, relaxations of a supercell with a vacancy (107 atoms, 3 defect positions): 61 s on 16 vCPUs (AMD EPYC).", "r²SCAN relaxation in a fixed cell, 2 runs (12 k-points, spin-polarised): 9.2 min (108 atoms, 5 steps) and 12 min (107 atoms, 6 steps) on 16 vCPUs (Intel Xeon).", "r²SCAN single point, 5 runs (spin-polarised): from 28 s (36 atoms, 36 k-points) to 23 min (107 atoms, 80 k-points) on 16 vCPUs (Intel Xeon), summing to 43 min.", "Together these used 17 vCPU-hours.", "Its runs, timed or not, include those on the perfect crystal, but not any shared ones behind its element's energy."]}}